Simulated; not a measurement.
{"formula": "BaNi2Si2", "space_group": "Cmcm", "property": "orbital make-up of the electronic states", "method": {"name": "r²SCAN, with Löwdin's projections of the states", "program": "our DFT code", "known_error": "In our tests on 61 crystals, our DFT code and VASP agreed within 0.05 eV on a centre and 1 point on a share nine times in ten, but another choice of orbitals often changes a share by 10 to 60% of itself, and typically moves a centre by 0.1 eV, or by 0.3 for an early metal's d and 0.7 for a metal's p."}, "notes": ["Our DFT code projects the states on free atoms' orbitals, made orthogonal by Löwdin's method, and our own script averages over energy, so counts and shares are approximate.", "A shell's centre is the mean energy of the middle 80% of its filled states, over all its element's atoms, and its marks are the means around their 10% and 90% points. Its count includes its share of the bonds, so a formally empty shell has one too.", "Energies are from the Fermi level, and states are counted down to −12 eV, or −17 for Ba 5p and Si 3p. A shell may have gaps between its marks, so its centre is a mean and needn't be a level. Weight in a distant band can pull a mark far out, and the centre too.", "Densities of states are of both spins, and are converged to about 5%, except beside narrow peaks and in dips. Those at the Fermi level are averaged over about 0.1 eV, so beside a steep edge they take in its tail.", "The rest of the states lies in shells that aren't named, such as most elements' outer s, or in no orbital, as between the atoms. Most metals' empty p shells aren't projected on, so their neighbours' counts and shares take in part of that weight.", "The empty d shell of Ba is projected on for the shares, and not for the counts.", "The d shell of Ba is wide enough to take in part of the neighbours' states, so its weight at the Fermi level can be too high.", "These states are calculated without spin–orbit coupling, which would split Ba 5p."], "structure": {"cell": {"a": 6.45, "b": 5.326, "c": 11.484}, "sites": [["Ba", "4c", 0, 0.2029, 0.25], ["Ni", "8e", 0.204, 0, 0], ["Si", "8f", 0, 0.3113, 0.565]], "relaxed_in": "r²SCAN", "starting_structure": "a measured one from the Crystallography Open Database"}, "values": {"filled_shells": {"Ba 5p": {"electrons_per_atom": 6.0, "centre_eV": -13.68, "lower_mark_eV": -13.9, "upper_mark_eV": -13.0}, "Ni 3d": {"electrons_per_atom": 8.9, "centre_eV": -2.33, "lower_mark_eV": -3.9, "upper_mark_eV": -1.1}, "Si 3p": {"electrons_per_atom": 3.3, "centre_eV": -3.21, "lower_mark_eV": -6.7, "upper_mark_eV": -0.7}}, "states_at_the_fermi_level_per_eV_per_atom": 0.31, "mean_states_per_eV_per_atom_in_ranges_from_the_fermi_level": {"−1.5 to 0 eV": 0.71, "−0.3 to 0 eV": 0.36, "0 to 0.3 eV": 0.34, "0 to 1.5 eV": 0.41}, "shares_at_the_fermi_level_percent": {"Ni 3d": 45, "Si 3p": 30, "Ba 5d": 15, "the rest": 10}, "states_at_the_fermi_level_per_eV_per_atom_of_its_element": {"Ba 5d": 0.23, "Ni 3d": 0.35, "Si 3p": 0.24}}, "ground_state": {"method": "r²SCAN", "program": "our DFT code", "energy_above_hull_meV_per_atom": 0, "magnetic_order": "none"}, "notes_on_the_results": {"notes": ["Within 1.5 eV of the Fermi level the density of states, per eV and atom and averaged over about 0.1 eV, is highest (1.54) at −1.45 eV. Within 1.5 eV of the Fermi level it is lowest (0.31) at the Fermi level."]}, "run_times": {"this_property": ["Our DFT code, r²SCAN single point with density of states, 2 runs (10 atoms, 243 k-points, 1,536-point k-mesh for the density of states): 27 to 29 s each on 16 vCPUs.", "Of these, the runs added for the analysis of the shells used 7.7 vCPU-minutes.", "Of these, the runs added for the analysis of the Fermi level used 7.2 vCPU-minutes."]}}